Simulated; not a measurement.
{"formula": "BaNbSbO6", "space_group": "P-31c", "property": "dielectric response", "method": {"name": "r²SCAN perturbation theory, at 0 K", "program": "dft", "known_error": "In our tests against measurements, in r²SCAN, electronic permittivities under 5, in transition metals' compounds, were typically 10% off (4 crystals), and static ones under 20 were 4% off (85, mostly measured at room temperature)."}, "notes": ["The indices and the reflectance, at normal incidence, hold well below the gap and above the vibrations, and the polarisability is by Clausius and Mossotti's relation. A single permittivity is a mean over directions, and the single index and the reflectance follow from the mean electronic permittivity. The principal indices are listed lowest first, and the birefringence is their spread.", "Tensors have x along a and y in the plane of a and b, and a Born tensor is that of the atom at its site's listed position, with a row for each direction of the field.", "The listed frequencies are harmonic, at Γ and transverse, with each degenerate set given once. Stability away from Γ wasn't calculated.", "The values leave out spin–orbit coupling.", "The remaining notes are on the crystal's structure and ground state.", "In a wide-gap oxide of Ti, V, Nb, Ta, Mo or W, the gap in r²SCAN is typically 0 to 15% below the measured edge of absorption, by our tests."], "structure": {"cell": {"a": 5.368, "c": 11.401}, "sites": [["Ba", "2b", 0, 0, 0], ["Nb", "2c", "1/3", "2/3", 0.25], ["Sb", "2d", "2/3", "1/3", 0.25], ["O", "12i", 0.0012, 0.393, 0.6523]], "relaxed_in": "r²SCAN", "starting_structure": "a calculated one from the Alexandria database"}, "values": {"static_permittivity": 14.4, "electronic_permittivity": 3.68, "ionic_permittivity": 10.7, "refractive_index": 1.92, "principal_refractive_indices": [1.749, 1.998, 1.998], "birefringence": 0.249, "reflectance_below_the_gap": 0.099, "electronic_polarisability_Å3_per_formula_unit": 16.0, "static_permittivity_tensor": [[15.5, 0, 0], [0, 15.5, 0], [0, 0, 12.2]], "electronic_permittivity_tensor": [[3.99, 0, 0], [0, 3.99, 0], [0, 0, 3.06]], "born_charges_e": [{"site": "Ba", "mean": 2.88, "tensor": [[2.58, 0.11, 0], [-0.11, 2.58, 0], [0, 0, 3.47]]}, {"site": "Nb", "mean": 5.7, "tensor": [[6.62, 0, 0], [0, 6.62, 0], [0, 0, 3.86]]}, {"site": "Sb", "mean": 4.51, "tensor": [[5.57, 0, 0], [0, 5.57, 0], [0, 0, 2.4]]}, {"site": "O", "mean": -2.18, "tensor": [[-3.19, -0.61, 0.67], [-0.5, -1.73, -0.21], [0.57, -0.31, -1.62]]}], "infrared_active_frequencies_cm-1": [73, 82, 90, 120, 165, 225, 288, 309, 439, 490, 515, 551, 565, 626], "permittivity_that_each_adds": [0.06, 2.27, 2.19, 0.23, 0.08, 0.06, 2.6, 0.25, 1.81, 0.0, 0.69, 0.47, 0.0, 0.01], "other_optical_frequencies_cm-1": [57, 88, 105, 139, 180, 236, 241, 258, 292, 311, 448, 502, 520, 562, 634, 651, 652, 672, 715, 716], "highest_polar_longitudinal_frequency_cm-1": 701}, "ground_state": {"method": "r²SCAN", "program": "dft", "energy_above_hull_meV_per_atom": 47, "magnetic_order": "none"}, "notes_on_the_results": {"notes": ["Of the 10.7 that the ions add to the mean permittivity, 2.60 comes from the vibration at 288 cm⁻¹ (kinetic energy 69% O and 30% Nb), 2.27 from that at 82 cm⁻¹ (41% Sb, 30% Ba, 15% O and 14% Nb) and 2.19 from that at 90 cm⁻¹ (69% Ba, 12% Sb and 10% O). The polar vibrations' mean frequency, weighted by what each adds and taken over inverse squares, is 126 cm⁻¹.", "The lowest optical vibration's kinetic energy is 40% Sb, 31% O and 30% Nb, and the highest one's 100% O.", "The structure's symmetry forbids piezoelectricity."]}, "run_times": {"this_property": ["r²SCAN DFPT Γ-point phonons, permittivity and Born charges with their ground state (18 atoms, 48 k-points, further k-points of its own for the field's response): 33 s on 16 vCPUs (AMD EPYC)."]}}